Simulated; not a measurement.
{"formula": "Na3LiZr2Se6", "space_group": "C2/m", "property": "band gap under pressure", "method": {"name": "r²SCAN, from cells of slightly less and more volume with the shape and atoms relaxed, at 0 K", "program": "dft", "known_error": "In our tests of r²SCAN on nine mostly stiff crystals without moments, the gap's dE/d ln V was on average 1.0 eV from the measured one and its dE/dP 7 meV per GPa, though a soft crystal's error per GPa can be many times that."}, "notes": ["The remaining notes are on the crystal's structure and ground state.", "The gap in r²SCAN is typically 20 to 30% too narrow, by our tests."], "structure": {"cell": {"a": 6.844, "b": 11.856, "c": 7.225, "beta": 108.46}, "sites": [["Na", "2a", 0, 0, 0], ["Na", "4g", 0, 0.3378, 0], ["Li", "2d", 0, 0.5, 0.5], ["Zr", "4h", 0, 0.1676, 0.5], ["Se", "4i", 0.2274, 0, 0.7215], ["Se", "8j", 0.2476, 0.3267, 0.7218]], "relaxed_in": "r²SCAN", "starting_structure": "a calculated one, made by putting other elements into a structure from the Materials Project or the Crystallography Open Database and relaxing it with the learned potential PET-OMat"}, "values": {"gap_slope_with_pressure_meV_per_GPa": -53.1, "gap_slope_with_log_volume_eV": 2.16, "least_direct_gap_slope_with_log_volume_eV": 1.48, "hydrostatic_bulk_modulus_GPa": 40.6}, "ground_state": {"method": "r²SCAN", "program": "dft", "energy_above_hull_meV_per_atom": 0, "band_gap_eV": 1.54, "magnetic_order": "none"}, "notes_on_the_results": {"notes": ["With 2% less and more volume (steps of 0.02 in ln V), and the shape and atoms relaxed, the pressure changes by +0.85 and −0.77 GPa, which is a bulk modulus of 40.6 GPa. Each 1% of volume changes a by 0.30%, b by 0.30% and c by 0.40%, and the angles too.", "The r²SCAN gap changes by −44 meV when squeezed and by +42 meV when stretched, so dE/d ln V is 2.16 eV and dE/dP is −53.1 meV per GPa.", "The least direct gap changes by −30 meV when squeezed and by +29 meV when stretched, so its dE/d ln V is 1.48 eV and its dE/dP is −36.4 meV per GPa."]}, "run_times": {"this_property": ["r²SCAN relaxation in a fixed cell, 7 runs (12 atoms, 180 k-points): from 12 s (1 step) to 45 s (5 steps) on 16 vCPUs (Intel Xeon), summing to 3.0 min.", "r²SCAN single point with band energies, 3 runs (12 atoms, 36 k-points, bands at 44 k-points): 23 to 24 s each on 4 vCPUs (Intel Xeon), summing to 71 s.", "Together these used 53 vCPU-minutes."]}}